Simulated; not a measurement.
{"material": "amorphous Al₅₈Si₂₄Zr₁₈ oxide", "family": "amorphous high-κ oxides", "design": {"base": "Al", "second": "Zr", "second_percent": 18, "third": "Si", "third_percent": 24, "fourth": null, "fourth_percent": 0, "nitrogen": 0}, "nominal_atomic_percent": {"Al": 21.4, "O": 63.1, "Si": 8.86, "Zr": 6.64}, "method": "One cell of this glass, which learned potentials quenched from the melt and DFT then relaxed. One cell's values scatter about the glass's. Springs kept the hot anions from pairing. So fast a quench leaves more disorder than a real glass has, and the composition may really crystallise or unmix. VASP then calculated the cells in r²SCAN+rVV10 at one k-point, without spin. A cell counts as relaxed if no force is over 0.15 eV/Å. A learned potential proposes how the ions follow a strain or a field, and directions in which it slides are pinned. That can leave one cell's modulus a fifth too high. The moduli are Voigt's averages, an upper bound. Neighbours are counted within 1.32 times the cation's usual distance to its three nearest anions, and their means are over the cations. The mean bond length averages each kind of bond's median. The formation energy is from the elements' crystals and molecules, whose runs had their own cutoff and k-meshes, with no correction. The electrons' responses are plain r²SCAN's. The spectrum is of independent electrons on a finer mesh, with the empty bands raised by HSE06's shift. Tauc's line is fitted where α is 30,000 to 200,000 per cm, and no gap is given where it ends well below the cells' lowest transitions. The index is at 633 nm, from ε∞ in a finite field, with that spectrum's dispersion.", "check_against_measurements": {"summary": "Against measurements on dense films and bulk glasses of oxides and oxynitrides, this method's mean error, and its root-mean-square error in a change, were: density 1% low and 5% (45 cases); Young's modulus 18% low and 21% (29 cases); index 1% high and 3% (34 cases); dielectric constant κ 3% low and 37% (76 cases); Tauc gap 13% low and 23% (31 cases, and 1 with no value). Over amorphous materials of all sorts, they were 1% high and 2% for 50 bond lengths, and 1% high and 13% for 53 coordination numbers. No formation energy or thermal conductivity was compared.", "properties": {"density": {"bar": "met", "least_change_taken_as_resolved": "12%"}, "Young's modulus": {"bar": "missed, with an error in a change of 21% (23% among films), against a bar of 11% and 64% for predicting no change", "least_change_taken_as_resolved": "26%"}, "refractive index": {"bar": "missed, with an error in a change of 4.1% among films, against a bar of 3.5% and 19% for predicting no change", "least_change_taken_as_resolved": "7%"}, "dielectric constant κ": {"bar": "missed, with an error in a change of 37% (45% among films), against a bar of 15% and 90% for predicting no change", "least_change_taken_as_resolved": "57%"}, "Tauc gap": {"bar": "missed, with an error in a change of 23%, against a bar of 9% and 39% for predicting no change", "least_change_taken_as_resolved": "26%"}, "mean bond length": {"bar": "missed, with an error in a change of 2.7% among films, against a bar of 2% and 22% for predicting no change", "least_change_taken_as_resolved": "4%"}, "mean coordination number": {"bar": "missed, with an error in a change of 13% (15% among films), against a bar of 10% and 69% for predicting no change", "least_change_taken_as_resolved": "17%"}}}, "atoms_in_the_cell": {"Al": 22, "O": 65, "Si": 9, "Zr": 7}, "density_g_per_cm3": 3.501, "youngs_modulus_gpa": 131.459, "mean_coordination": 4.789, "mean_bond_length_angstrom": 1.851, "formation_energy_ev_per_atom": -3.206, "bulk_modulus_gpa": 104.533, "shear_modulus_gpa": 50.937, "failures": [], "structure_from_the_learned_potential": {"cubic_cell_side_angstrom": 10.63, "positions_angstrom": {"Al": [[9.407, 0.658, 2.577], [3.934, 0.46, 2.191], [2.803, 2.629, 3.639], [0.691, 1.351, 9.046], [4.591, 5.198, 10.477], [8.255, 2.247, 8.099], [3.314, 2.697, 0.03], [1.02, 1.774, 1.427], [10.047, 1.307, 5.893], [5.976, 2.221, 9.829], [7.118, 6.259, 5.266], [10.523, 6.716, 5.354], [7.71, 1.306, 4.789], [1.428, 5.291, 0.113], [6.306, 0.101, 7.056], [9.023, 5.433, 7.213], [4.142, 8.31, 3.086], [0.288, 4.495, 2.899], [3.725, 10.585, 5.269], [1.9, 6.662, 3.139], [6.14, 8.784, 5.343], [8.45, 3.065, 1.367]], "O": [[4.641, 0.696, 6.624], [7.468, 7.917, 4.593], [9.143, 3.962, 8.246], [5.902, 9.017, 7.102], [1.51, 6.39, 9.342], [5.414, 1.283, 2.12], [6.301, 9.939, 10.536], [5.575, 5.859, 1.218], [7.747, 7.69, 0.539], [3.271, 0.897, 3.873], [2.932, 4.48, 0.029], [2.033, 8.42, 3.038], [8.561, 9.998, 1.67], [1.248, 2.977, 2.844], [10.129, 8.196, 2.818], [5.017, 3.445, 0.017], [4.586, 9.243, 4.533], [10.579, 4.564, 10.364], [7.941, 6.126, 2.518], [7.42, 1.892, 0.177], [9.464, 0.719, 4.36], [1.677, 10.504, 9.336], [0.174, 6.04, 7.017], [1.455, 2.271, 10.355], [0.614, 0.042, 2.282], [8.416, 1.901, 6.364], [4.29, 1.462, 9.562], [5.132, 5.367, 8.704], [0.822, 5.728, 4.22], [3.95, 7.118, 10.212], [2.902, 1.688, 1.506], [7.846, 1.626, 2.875], [8.742, 9.017, 9.153], [8.051, 4.34, 0.112], [5.899, 8.156, 2.481], [0.266, 2.817, 6.002], [3.826, 9.106, 8.7], [1.912, 1.861, 7.703], [6.945, 10.46, 5.415], [6.725, 3.67, 2.169], [4.06, 3.792, 3.309], [2.689, 3.307, 5.355], [9.837, 1.773, 1.229], [0.985, 8.566, 0.662], [3.94, 9.42, 1.633], [6.148, 5.358, 4.003], [6.234, 2.315, 4.541], [9.568, 1.374, 9.003], [6.458, 7.503, 9.151], [7.212, 5.317, 6.958], [0.421, 8.344, 5.435], [5.477, 6.911, 5.903], [4.989, 4.113, 6.447], [7.02, 0.846, 8.466], [9.372, 3.974, 2.573], [1.066, 8.417, 7.933], [8.919, 6.023, 5.51], [6.636, 3.199, 8.403], [2.437, 9.983, 6.299], [3.598, 6.631, 3.602], [1.256, 5.693, 1.818], [2.97, 6.627, 7.106], [1.886, 4.347, 7.667], [8.847, 6.285, 9.002], [0.025, 0.001, 6.831]], "Si": [[6.315, 2.277, 2.945], [0.748, 9.033, 2.194], [6.583, 5.294, 2.376], [8.027, 7.662, 9.571], [9.159, 4.752, 9.73], [5.973, 4.464, 7.639], [1.652, 5.953, 7.759], [0.932, 9.325, 6.599], [1.699, 3.116, 6.64]], "Zr": [[8.14, 0.023, 10.346], [5.563, 8.225, 0.469], [4.813, 7.415, 7.875], [3.343, 0.378, 8.207], [2.065, 8.448, 9.651], [8.098, 8.091, 2.587], [4.262, 4.992, 4.83]]}}, "structure_relaxed_by_dft": {"cubic_cell_side_angstrom": 10.619, "positions_angstrom": {"Al": [[9.4, 0.657, 2.58], [3.924, 0.452, 2.19], [2.804, 2.622, 3.628], [0.694, 1.352, 9.042], [4.579, 5.203, 10.466], [8.246, 2.247, 8.094], [3.318, 2.701, 0.039], [1.021, 1.775, 1.429], [10.033, 1.31, 5.893], [5.969, 2.222, 9.831], [7.113, 6.248, 5.257], [10.506, 6.712, 5.334], [7.7, 1.308, 4.779], [1.423, 5.284, 0.109], [6.309, 0.103, 7.046], [9.016, 5.426, 7.194], [4.133, 8.297, 3.088], [0.288, 4.49, 2.901], [3.721, 10.574, 5.27], [1.902, 6.649, 3.139], [6.134, 8.765, 5.34], [8.445, 3.059, 1.363]], "O": [[4.64, 0.695, 6.625], [7.466, 7.908, 4.593], [9.126, 3.957, 8.231], [5.892, 9.013, 7.097], [1.505, 6.386, 9.333], [5.411, 1.265, 2.113], [6.295, 9.93, 10.528], [5.571, 5.864, 1.209], [7.755, 7.682, 0.538], [3.264, 0.89, 3.87], [2.926, 4.475, 0.02], [2.048, 8.41, 3.038], [8.561, 9.986, 1.669], [1.243, 2.971, 2.847], [10.127, 8.177, 2.843], [5.018, 3.451, 0.027], [4.578, 9.229, 4.536], [10.565, 4.559, 10.344], [7.94, 6.119, 2.505], [7.418, 1.891, 0.176], [9.459, 0.724, 4.358], [1.674, 10.493, 9.33], [0.165, 6.04, 7.002], [1.461, 2.269, 10.348], [0.619, 0.046, 2.292], [8.399, 1.903, 6.358], [4.289, 1.463, 9.57], [5.128, 5.367, 8.699], [0.827, 5.711, 4.218], [3.942, 7.104, 10.198], [2.901, 1.692, 1.516], [7.84, 1.626, 2.873], [8.727, 9.015, 9.126], [8.037, 4.336, 0.112], [5.892, 8.148, 2.481], [0.254, 2.826, 6.002], [3.825, 9.098, 8.699], [1.91, 1.862, 7.695], [6.939, 10.447, 5.403], [6.718, 3.665, 2.161], [4.055, 3.79, 3.288], [2.685, 3.294, 5.343], [9.831, 1.768, 1.228], [0.972, 8.559, 0.672], [3.929, 9.405, 1.623], [6.148, 5.343, 3.997], [6.22, 2.314, 4.535], [9.56, 1.382, 8.995], [6.446, 7.496, 9.139], [7.203, 5.309, 6.948], [0.429, 8.334, 5.424], [5.474, 6.905, 5.892], [4.976, 4.098, 6.448], [7.018, 0.843, 8.46], [9.361, 3.968, 2.569], [1.072, 8.4, 7.925], [8.906, 6.01, 5.492], [6.629, 3.192, 8.401], [2.437, 9.979, 6.301], [3.603, 6.617, 3.596], [1.256, 5.682, 1.815], [2.967, 6.633, 7.085], [1.886, 4.354, 7.653], [8.838, 6.282, 8.988], [0.017, 10.617, 6.828]], "Si": [[6.304, 2.274, 2.936], [0.75, 9.024, 2.21], [6.576, 5.29, 2.366], [8.014, 7.655, 9.557], [9.144, 4.748, 9.715], [5.966, 4.458, 7.637], [1.645, 5.963, 7.746], [0.935, 9.314, 6.594], [1.696, 3.118, 6.632]], "Zr": [[8.142, 0.024, 10.327], [5.542, 8.222, 0.467], [4.803, 7.411, 7.86], [3.347, 0.379, 8.208], [2.063, 8.437, 9.654], [8.094, 8.082, 2.583], [4.259, 4.981, 4.824]]}}, "run_times": ["melt and quench on the learned potential PET-MAD-S 1.6 (with VASP's single points, to correct its pressure), 6 runs (100 to 103 atoms): 4,737 to 6,498 s each on 4 vCPUs (AMD EPYC).", "r²SCAN+rVV10 relaxation in VASP, 6 runs (100 to 103 atoms): 136 to 850 s each on 16 vCPUs (AMD EPYC, Intel Xeon).", "r²SCAN response to a field in VASP, 4 runs (100 to 103 atoms): 508 to 2,015 s each on 16 vCPUs (AMD EPYC, Intel Xeon).", "r²SCAN+rVV10 force constants in VASP, 4 runs (100 to 103 atoms): 256 to 538 s each on 16 vCPUs (AMD EPYC).", "r²SCAN+rVV10 elastic constants in VASP, 6 runs (100 to 103 atoms): 590 to 1,055 s each on 16 vCPUs (AMD EPYC, Intel Xeon).", "HSE06 levels in VASP, 4 runs (100 to 103 atoms): 132 to 207 s each on 16 vCPUs (AMD EPYC).", "r²SCAN optical spectrum in VASP, 4 runs (100 to 103 atoms): 444 to 704 s each on 16 vCPUs (AMD EPYC)."]}